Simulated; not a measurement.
{"formula": "(H3O)Ag(HSO4)2", "space_group": "P2_1/c", "property": "orbital make-up of the electronic states", "method": {"name": "r²SCAN+rVV10, with Löwdin's projections of the states", "program": "our DFT code", "known_error": "In our tests on 61 crystals, our DFT code and VASP agreed within 0.05 eV on a centre and 1 point on a share nine times in ten, but another choice of orbitals often changes a share by 10 to 60% of itself, and typically moves a centre by 0.1 eV, or by 0.3 for an early metal's d and 0.7 for a metal's p."}, "notes": ["Our DFT code projects the states on free atoms' orbitals, made orthogonal by Löwdin's method, and our own script averages over energy, so counts and shares are approximate.", "A shell's centre is the mean energy of the middle 80% of its filled states, over all its element's atoms, and its marks are the means around their 10% and 90% points. Its count includes its share of the bonds, so a formally empty shell has one too.", "Energies are from the valence-band top, and states are counted down to −12 eV. A shell may have gaps between its marks, so its centre is a mean and needn't be a level. Weight in a distant band can pull a mark far out, and the centre too.", "The shares of the highest filled and the lowest empty state are means over any states that are degenerate with them. Those within 0.3 eV can differ, since a flatter band nearby can outweigh that state.", "The remaining notes are on the crystal's structure and ground state.", "r²SCAN+rVV10 puts Cu's and Ag's filled d levels too high, so such a compound's gap is typically 0.8 to 1.5 eV too narrow, and can close."], "caution": "Some of these results are doubtful; see the notes after them.", "structure": {"cell": {"a": 6.819, "b": 12.979, "c": 8.057, "beta": 104.53}, "sites": [["Ag", "4e", 0.1003, 0.0354, 0.2765], ["H", "4e", 0.1542, 0.7207, 0.9618], ["H", "4e", 0.3217, 0.224, 0.5356], ["H", "4e", 0.359, 0.572, 0.4801], ["H", "4e", 0.4463, 0.2037, 0.2021], ["H", "4e", 0.4728, 0.1696, 0.71], ["S", "4e", 0.0033, 0.6948, 0.6217], ["S", "4e", 0.3941, 0.5229, 0.2326], ["O", "4e", 0.0863, 0.1147, -0.0012], ["O", "4e", 0.0854, 0.6541, 0.795], ["O", "4e", 0.1398, 0.2194, 0.381], ["O", "4e", 0.1934, 0.7406, 0.5741], ["O", "4e", 0.2358, 0.0063, 0.5856], ["O", "4e", 0.2803, 0.5752, 0.357], ["O", "4e", 0.45, 0.2317, 0.633], ["O", "4e", 0.4621, 0.0987, 0.3022], ["O", "4e", 0.503, 0.0676, 0.8246]], "relaxed_in": "r²SCAN+rVV10", "starting_structure": "a calculated one from the Materials Project"}, "values": {"filled_shells": {"Ag 4d": {"electrons_per_atom": 10.0, "centre_eV": -0.65, "lower_mark_eV": -2.2, "upper_mark_eV": -0.1}, "H 1s": {"electrons_per_atom": 0.4, "centre_eV": -9.56, "lower_mark_eV": -11.4, "upper_mark_eV": -6.1}, "S 3p": {"electrons_per_atom": 1.3, "centre_eV": -7.45, "lower_mark_eV": -10.3, "upper_mark_eV": -4.6}, "O 2p": {"electrons_per_atom": 4.9, "centre_eV": -4.54, "lower_mark_eV": -9.2, "upper_mark_eV": -1.8}}, "shares_within_0.3_eV_of_the_valence_band_top_percent": {"Ag 4d": 78, "O 2p": 19, "the rest": 2}, "shares_within_0.3_eV_of_the_conduction_band_bottom_percent": {"H 1s": 12, "O 2p": 4, "the rest": 83}, "shares_of_the_highest_filled_state_percent": {"Ag 4d": 74, "O 2p": 24, "the rest": 2}, "shares_of_the_lowest_empty_state_percent": {"H 1s": 13, "O 2p": 3, "the rest": 84}}, "ground_state": {"method": "r²SCAN+rVV10", "program": "our DFT code", "energy_above_hull_meV_per_atom": 1, "magnetic_order": "none"}, "notes_on_the_results": {"notes": ["What a shell has below the lowest energy that is counted, as in the 2s bands of N, O and F, is left out, so its count can be short. That limit may run through a band here, so the marks and centres of H 1s and S 3p may depend on it.", "The rest of the states lies in shells that aren't named, such as most elements' outer s, or in no orbital, as between the atoms. At the conduction-band bottom it is so large that the named shells are a poor description. Most metals' empty p shells aren't projected on, so their neighbours' counts and shares take in part of that weight."]}, "run_times": {"this_property": ["Our DFT code, r²SCAN+rVV10 single point with density of states (68 atoms, 48 k-points, 315-point k-mesh for the density of states): 4.5 min on 16 vCPUs (AMD EPYC)."]}}